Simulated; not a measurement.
{"formula": "SrRh2P2", "space_group": "I4/mmm", "property": "orbital make-up of the electronic states", "method": {"name": "r²SCAN, with Löwdin's projections of the states", "program": "our DFT code", "known_error": "In our tests on 61 crystals, our DFT code and VASP agreed within 0.05 eV on a centre and 1 point on a share nine times in ten, but another choice of orbitals often changes a share by 10 to 60% of itself, and typically moves a centre by 0.1 eV, or by 0.3 for an early metal's d and 0.7 for a metal's p."}, "notes": ["Our DFT code projects the states on free atoms' orbitals, made orthogonal by Löwdin's method, and our own script averages over energy, so counts and shares are approximate.", "A shell's centre is the mean energy of the middle 80% of its filled states, over all its element's atoms, and its marks are the means around their 10% and 90% points. Its count includes its share of the bonds, so a formally empty shell has one too.", "Energies are from the Fermi level, and states are counted down to −12 eV, or −17 for P 3p. A shell may have gaps between its marks, so its centre is a mean and needn't be a level. Weight in a distant band can pull a mark far out, and the centre too.", "Densities of states are of both spins, and are converged to about 5%, except beside narrow peaks and in dips. Those at the Fermi level are averaged over about 0.1 eV, so beside a steep edge they take in its tail.", "The rest of the states lies in shells that aren't named, such as most elements' outer s, or in no orbital, as between the atoms. Most metals' empty p shells aren't projected on, so their neighbours' counts and shares take in part of that weight.", "The empty d shell of Sr is projected on for the shares, and not for the counts.", "The d shell of Sr is wide enough to take in part of the neighbours' states, so its weight at the Fermi level can be too high.", "The remaining notes are on the crystal's structure and ground state.", "A real form can lie above another if it is made at high pressure or temperature. DFT can also misrank two forms, as r²SCAN puts rutile above anatase, and hcp Co above bcc."], "values": {"filled_shells": {"Rh 4d": {"electrons_per_atom": 8.2, "centre_eV": -3.93, "lower_mark_eV": -6.3, "upper_mark_eV": -1.8}, "P 3p": {"electrons_per_atom": 3.8, "centre_eV": -4.67, "lower_mark_eV": -6.6, "upper_mark_eV": -1.3}}, "states_at_the_fermi_level_per_eV_per_atom": 0.56, "mean_states_per_eV_per_atom_in_ranges_from_the_fermi_level": {"−1.5 to 0 eV": 0.31, "−0.3 to 0 eV": 0.44, "0 to 0.3 eV": 0.86, "0 to 1.5 eV": 0.65}, "shares_at_the_fermi_level_percent": {"Rh 4d": 48, "P 3p": 27, "Sr 4d": 15, "the rest": 9}, "states_at_the_fermi_level_per_eV_per_atom_of_its_element": {"Sr 4d": 0.42, "Rh 4d": 0.68, "P 3p": 0.38}}, "structure": {"cell": {"a": 3.926, "c": 11.971}, "sites": [["Sr", "2a", 0, 0, 0], ["Rh", "4d", 0, 0.5, 0.25], ["P", "4e", 0, 0, 0.3574]], "relaxed_in": "r²SCAN", "starting_structure": "a calculated one from the Materials Project"}, "ground_state": {"method": "r²SCAN", "program": "our DFT code", "energy_above_hull_meV_per_atom": 50, "magnetic_order": "none"}, "notes_on_the_results": {"notes": ["Within 1.5 eV of the Fermi level the density of states, per eV and atom and averaged over about 0.1 eV, is highest (1.07) at +0.30 eV. It stays above half of that from −0.03 to +0.78 eV. Within 1.5 eV of the Fermi level it is lowest (0.24) at −0.85 eV.", "The remaining notes are on the crystal's structure and ground state.", "The crystal lies 50 meV per atom above another structure of this formula, one built by analogy with a form of SrIr₂P₂, in space group P3_221."]}, "run_times": {"this_property": ["Our DFT code, r²SCAN single point with density of states, 2 runs (5 atoms, 10×10×10 k-mesh, 18×18×18 k-mesh for the density of states): 7 to 10 s each on 16 vCPUs (AMD EPYC).", "Of these, the runs added for the analysis of the shells (methods run: r²SCAN) used 1.9 vCPU-minutes.", "Of these, the runs added for the analysis of the Fermi level (methods run: r²SCAN) used 2.7 vCPU-minutes.", "A calculation may also rest on runs that weren't added for it."]}}